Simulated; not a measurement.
{"formula": "FeRhGa2", "space_group": "P4/mmm", "property": "magnetic ground state among collinear orders", "method": {"name": "r²SCAN", "program": "dft", "known_error": "On metals of V to Ni other than oxides and halides in our tests, it told rightly whether a magnet has a net moment or is an antiferromagnet in 82 of 96, made strong magnets' net moments 14% too large on average, and gave moments to 13 of 22 that have no magnetic order. Its competing phases and elements may have used any of our builds. Put on one zero, their energies agreed within 0.13 meV per atom in nine of ten, but about one magnetic run in fifty ended in another state."}, "notes": ["The moments are spins alone, and a site's is that within a sphere whose radius is about 0.4 of its atom's shortest bond.", "r²SCAN puts the magnetic metals Cr, Fe and Co too low in energy beside many of their compounds, so one that has been made can seem unstable, most of all where that element is among its competing phases.", "Plain r²SCAN's moments in the antiferromagnetic metals that we tested were about right where the measured ones are large, but 1 to 2 μB too high where those are about 2 μB or less. Plain r²SCAN also gives moments, small or large, to many metals that have no magnetic order."], "caution": "Some of these results are doubtful; see the notes after them.", "values": {"magnetic_order": "antiferromagnetic", "kind_of_order_is_decided_in_this_method": true, "net_moment_μB_per_formula_unit": 0.0, "site_moments_μB": {"Fe": [2.37, -2.37], "Rh": [0.17, -0.17]}, "list_of_orders": [{"order": "the ground state's order (spins opposed in all of the Fe–Fe pairs at 2.88 Å, none at 4.07 Å, none at 6.39 Å and all at 6.43 Å)", "energy_meV_per_magnetic_atom": -51}, {"order": "spins opposed in half of the Fe–Fe pairs at 2.88 Å, all at 4.07 Å, none at 6.39 Å and half at 6.43 Å", "energy_meV_per_magnetic_atom": -7.9}, {"order": "parallel spins", "energy_meV_per_magnetic_atom": 0}, {"order": "spins opposed in half of the Fe–Fe pairs at 2.88 Å, all at 4.07 Å, all at 6.39 Å and half at 6.43 Å", "energy_meV_per_magnetic_atom": 8.1}]}, "structure": {"cell": {"a": 2.893, "c": 6.316}, "sites": [["Fe", "1a", 0, 0, 0], ["Rh", "1b", 0, 0, 0.5], ["Ga", "2h", 0.5, 0.5, 0.2488]], "relaxed_in": "r²SCAN", "starting_structure": "a calculated one from the Alexandria database"}, "ground_state": {"method": "r²SCAN", "program": "dft", "energy_above_hull_meV_per_atom": 116}, "notes_on_the_results": {"notes": ["By their coarse meshes of k-points, the list's energies can be several meV off.", "Another structure of this formula, one built by analogy with a form of RuRhGa₂, in space group I4/mmm, lies 7 meV per atom below the crystal.", "Spins are opposed in all of the Fe–Fe pairs at 2.89 Å and in none at 4.09 Å. The spins form alternating (110) layers, 2.0 Å apart.", "This is the lowest state found from 12 collinear starts. The list's distances and energies, per Fe, are from rougher runs with fewer k-points, on the structure relaxed from parallel spins. With the two compared states relaxed and with the full k-points, this state lies 61 meV per Fe below parallel spins. The list leaves out further states, from +30 up."]}}